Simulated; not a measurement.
{"formula": "Zr4BN2", "space_group": "Cmcm", "property": "plasma frequency and Fermi velocity", "method": {"name": "r²SCAN", "program": "The DFT code and BoltzTraP2 26.3.1", "known_error": "In our tests on 28 metals, its plasma frequencies missed the measured ones by 13% in the median and were mostly too high, most of all in the magnets Fe and FeSn, at 1.7 and 2.6 times the measured."}, "notes": ["BoltzTraP2 interpolated the bands from 207 irreducible k-points. The sums over the Fermi surface are at 300 K, without spin–orbit coupling. The plasma frequency is Drude's, unscreened. All electrons are taken to have one mean free path λ, which isn't calculated. Correlations that make electrons heavier are left out."], "structure": {"cell": {"a": 3.328, "b": 10.737, "c": 11.173}, "sites": [["Zr", "4a", 0, 0, 0], ["Zr", "4c", 0, 0.445, 0.25], ["Zr", "8f", 0, 0.2703, 0.6153], ["B", "4c", 0, 0.1077, 0.25], ["N", "8f", 0, 0.365, 0.0635]], "relaxed_in": "r²SCAN", "starting_structure": "a calculated one from the Alexandria database"}, "values": {"plasma_frequency_eV": 2.8, "rms_fermi_velocity_1e5_m_per_s": 3.85, "resistivity_times_mean_free_path_1e-16_ohm_m2": 26.3, "lowest_plasma_frequency_eV": 2.47, "highest_plasma_frequency_eV": 3.28, "resistivity_times_mean_free_path_along_best_axis_1e-16_ohm_m2": 20.2, "resistivity_times_mean_free_path_along_worst_axis_1e-16_ohm_m2": 35.1}, "ground_state": {"method": "r²SCAN", "program": "dft", "energy_above_hull_meV_per_atom": 56, "magnetic_order": "none"}, "notes_on_the_results": {"notes": ["The plasma frequency is 3.28 eV along a, 2.57 along b and 2.47 along c, with a root mean square of 2.80. On their own k-mesh, these sums have 0.29 states per eV and atom at the Fermi level.", "The resistivity times λ is 20.2 × 10⁻¹⁶ Ω m² along a, 27.7 along b and 35.1 along c, with a harmonic mean of 26.3."]}, "run_times": {"this_property": ["r²SCAN single point with band energies, 3 runs (14 atoms, 240 k-points): from 10 s (bands at 96 k-points) to 19 s (bands at 320 k-points) on 16 vCPUs (AMD EPYC), summing to 44 s.", "BoltzTraP2, band interpolation and Boltzmann transport, 2 runs (14 atoms, 8 bands): 3 s (96 irreducible k-points) and 3 s (207 irreducible k-points) on 4 vCPUs (Intel Xeon).", "Together these used 12 vCPU-minutes."]}}